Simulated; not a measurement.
{"formula": "Rh2ZrGa", "space_group": "I4/mmm", "property": "plasma frequency and Fermi velocity", "method": {"name": "r²SCAN", "program": "The DFT code and BoltzTraP2 26.3.1", "known_error": "In our tests on 28 metals, its plasma frequencies missed the measured ones by 13% in the median and were mostly too high, most of all in the magnets Fe and FeSn, at 1.7 and 2.6 times the measured."}, "notes": ["BoltzTraP2 interpolated the bands from 725 irreducible k-points. The sums over the Fermi surface are at 300 K, without spin–orbit coupling. The plasma frequency is Drude's, unscreened. All electrons are taken to have one mean free path λ, which isn't calculated. Correlations that make electrons heavier are left out."], "caution": "Some of these results are doubtful; see the notes after them.", "values": {"plasma_frequency_eV": 4.79, "rms_fermi_velocity_1e5_m_per_s": 7.26, "resistivity_times_mean_free_path_1e-16_ohm_m2": 15.7, "lowest_plasma_frequency_eV": 1.76, "highest_plasma_frequency_eV": 7.9, "resistivity_times_mean_free_path_along_best_axis_1e-16_ohm_m2": 5.88, "resistivity_times_mean_free_path_along_worst_axis_1e-16_ohm_m2": 97.6}, "structure": {"cell": {"a": 4.222, "c": 6.96}, "sites": [["Rh", "4d", 0, 0.5, 0.25], ["Zr", "2a", 0, 0, 0], ["Ga", "2b", 0, 0, 0.5]], "relaxed_in": "r²SCAN", "starting_structure": "a calculated one from the Open Quantum Materials Database"}, "ground_state": {"method": "r²SCAN", "program": "dft", "energy_above_hull_meV_per_atom": 0, "magnetic_order": "none"}, "notes_on_the_results": {"notes": ["The plasma frequency is 1.76 eV in the ab plane and 7.90 along c, with a root mean square of 4.79. On their own k-mesh, these sums have 0.26 states per eV and atom at the Fermi level.", "The resistivity times λ is 97.6 × 10⁻¹⁶ Ω m² in the ab plane and 5.88 along c, with a harmonic mean of 15.7.", "Its free electrons move almost only along one direction. Such a metal often opens a gap by a Peierls distortion, which needs a larger cell or less symmetry than the relaxation allows."]}, "run_times": {"this_property": ["r²SCAN single point with band energies, 5 runs (4 atoms, 9×9×9 k-mesh): from 9 s (bands at 114 k-points) to 16 s (bands at 725 k-points) on 4 vCPUs (AMD EPYC), summing to 60 s.", "BoltzTraP2, band interpolation and Boltzmann transport, 3 runs (4 atoms, 4 bands): from 9 s (301 irreducible k-points) to 11 s (114 irreducible k-points) on 4 vCPUs, summing to 30 s.", "Together these used 6.0 vCPU-minutes."]}}